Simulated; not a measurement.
{"formula": "MgHfPd2Ga2", "space_group": "P-3m1", "property": "orbital make-up of the electronic states", "method": {"name": "r²SCAN, with Löwdin's projections of the states", "program": "our DFT code", "known_error": "In our tests on 61 crystals, our DFT code and VASP agreed within 0.05 eV on a centre and 1 point on a share nine times in ten, but another choice of orbitals often changes a share by 10 to 60% of itself, and typically moves a centre by 0.1 eV, or by 0.3 for an early metal's d and 0.7 for a metal's p."}, "notes": ["Our DFT code projects the states on free atoms' orbitals, made orthogonal by Löwdin's method, and our own script averages over energy, so counts and shares are approximate.", "A shell's centre is the mean energy of the middle 80% of its filled states, over all its element's atoms, and its marks are the means around their 10% and 90% points. Its count includes its share of the bonds, so a formally empty shell has one too.", "Energies are from the Fermi level, and states are counted down to −12 eV, or −17 for Hf 5d, Ga 4s and Ga 4p. A shell may have gaps between its marks, so its centre is a mean and needn't be a level. Weight in a distant band can pull a mark far out, and the centre too.", "Densities of states are of both spins, and are converged to about 5%, except beside narrow peaks and in dips. Those at the Fermi level are averaged over about 0.1 eV, so beside a steep edge they take in its tail.", "The rest of the states lies in shells that aren't named, such as most elements' outer s, or in no orbital, as between the atoms. Most metals' empty p shells aren't projected on, so their neighbours' counts and shares take in part of that weight.", "These states are calculated without spin–orbit coupling, which would split Hf 5d."], "structure": {"cell": {"a": 4.376, "c": 6.052}, "sites": [["Mg", "1a", 0, 0, 0], ["Hf", "1b", 0, 0, 0.5], ["Pd", "2d", "1/3", "2/3", 0.2554], ["Ga", "2d", "1/3", "2/3", 0.7453]], "relaxed_in": "r²SCAN", "starting_structure": "a calculated one from the Alexandria database"}, "values": {"filled_shells": {"Hf 5d": {"electrons_per_atom": 3.1, "centre_eV": -2.57, "lower_mark_eV": -6.4, "upper_mark_eV": -0.3}, "Pd 4d": {"electrons_per_atom": 9.3, "centre_eV": -3.64, "lower_mark_eV": -4.9, "upper_mark_eV": -2.1}, "Ga 4s": {"electrons_per_atom": 1.2, "centre_eV": -6.82, "lower_mark_eV": -8.6, "upper_mark_eV": -1.9}, "Ga 4p": {"electrons_per_atom": 2.6, "centre_eV": -2.98, "lower_mark_eV": -5.9, "upper_mark_eV": -0.5}}, "states_at_the_fermi_level_per_eV_per_atom": 0.47, "mean_states_per_eV_per_atom_in_ranges_from_the_fermi_level": {"−1.5 to 0 eV": 0.47, "−0.3 to 0 eV": 0.46, "0 to 0.3 eV": 0.44, "0 to 1.5 eV": 0.37}, "shares_at_the_fermi_level_percent": {"Hf 5d": 38, "Ga 4p": 33, "Pd 4d": 20, "Ga 4s": 2, "the rest": 8}, "states_at_the_fermi_level_per_eV_per_atom_of_its_element": {"Hf 5d": 1.05, "Pd 4d": 0.27, "Ga 4s": 0.03, "Ga 4p": 0.45}}, "ground_state": {"method": "r²SCAN", "program": "our DFT code", "energy_above_hull_meV_per_atom": 54, "magnetic_order": "none"}, "notes_on_the_results": {"notes": ["Within 1.5 eV of the Fermi level the density of states, per eV and atom and averaged over about 0.1 eV, is highest (0.53) at −0.95 eV. Within 1.5 eV of the Fermi level it is lowest (0.30) at +1.05 eV."]}, "run_times": {"this_property": ["Our DFT code, r²SCAN single point with density of states (6 atoms, 486 k-points, 3,179-point k-mesh for the density of states): 35 s on 4 vCPUs (AMD EPYC)."]}}